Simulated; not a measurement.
{"formula": "TaCuAu2", "space_group": "P4mm", "property": "orbital make-up of the electronic states", "method": {"name": "r²SCAN, with Löwdin's projections of the states", "program": "our DFT code", "known_error": "In our tests on 61 crystals, our DFT code and VASP agreed within 0.05 eV on a centre and 1 point on a share nine times in ten, but another choice of orbitals often changes a share by 10 to 60% of itself, and typically moves a centre by 0.1 eV, or by 0.3 for an early metal's d and 0.7 for a metal's p."}, "notes": ["Our DFT code projects the states on free atoms' orbitals, made orthogonal by Löwdin's method, and our own script averages over energy, so counts and shares are approximate.", "A shell's centre is the mean energy of the middle 80% of its filled states, over all its element's atoms, and its marks are the means around their 10% and 90% points. Its count includes its share of the bonds, so a formally empty shell has one too.", "Energies are from the Fermi level, and states are counted down to −12 eV, or −17 for Ta 5d. A shell may have gaps between its marks, so its centre is a mean and needn't be a level. Weight in a distant band can pull a mark far out, and the centre too.", "Densities of states are of both spins, and are converged to about 5%, except beside narrow peaks and in dips. Those at the Fermi level are averaged over about 0.1 eV, so beside a steep edge they take in its tail.", "The rest of the states lies in shells that aren't named, such as most elements' outer s, or in no orbital, as between the atoms. Most metals' empty p shells aren't projected on, so their neighbours' counts and shares take in part of that weight.", "These states are calculated without spin–orbit coupling, which would split Au 5d and Ta 5d."], "values": {"filled_shells": {"Ta 5d": {"electrons_per_atom": 4.1, "centre_eV": -2.45, "lower_mark_eV": -5.8, "upper_mark_eV": -0.4}, "Cu 3d": {"electrons_per_atom": 9.7, "centre_eV": -3.2, "lower_mark_eV": -4.6, "upper_mark_eV": -2.1}, "Au 5d": {"electrons_per_atom": 9.7, "centre_eV": -4.8, "lower_mark_eV": -6.7, "upper_mark_eV": -2.6}}, "states_at_the_fermi_level_per_eV_per_atom": 0.61, "mean_states_per_eV_per_atom_in_ranges_from_the_fermi_level": {"−1.5 to 0 eV": 0.56, "−0.3 to 0 eV": 0.56, "0 to 0.3 eV": 0.58, "0 to 1.5 eV": 0.4}, "shares_at_the_fermi_level_percent": {"Ta 5d": 54, "Au 5d": 10, "Cu 3d": 8, "the rest": 29}, "states_at_the_fermi_level_per_eV_per_atom_of_its_element": {"Ta 5d": 1.32, "Cu 3d": 0.19, "Au 5d": 0.13}}, "structure": {"cell": {"a": 2.88, "c": 7.745}, "sites": [["Ta", "1a", 0, 0, 0], ["Cu", "1b", 0.5, 0.5, 0.2325], ["Au", "1a", 0, 0, 0.456], ["Au", "1b", 0.5, 0.5, 0.7365]], "relaxed_in": "r²SCAN", "starting_structure": "a calculated one from the Alexandria database"}, "ground_state": {"method": "r²SCAN", "program": "our DFT code", "energy_above_hull_meV_per_atom": 88, "magnetic_order": "none"}, "notes_on_the_results": {"notes": ["Within 1.5 eV of the Fermi level the density of states, per eV and atom and averaged over about 0.1 eV, is highest (0.69) at −1.00 eV. Within 1.5 eV of the Fermi level it is lowest (0.23) at +1.00 eV."]}, "run_times": {"this_property": ["Our DFT code, r²SCAN single point with density of states (4 atoms, 720 k-points, 4,761-point k-mesh for the density of states): 58 s on 4 vCPUs (Intel Xeon)."]}}